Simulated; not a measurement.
{"formula": "Sr2Cu4AgSb3", "space_group": "P-4m2", "property": "orbital make-up of the electronic states", "method": {"name": "r²SCAN, with Löwdin's projections of the states", "program": "our DFT code", "known_error": "In our tests on 61 crystals, our DFT code and VASP agreed within 0.05 eV on a centre and 1 point on a share nine times in ten, but another choice of orbitals often changes a share by 10 to 60% of itself, and typically moves a centre by 0.1 eV, or by 0.3 for an early metal's d and 0.7 for a metal's p."}, "notes": ["Our DFT code projects the states on free atoms' orbitals, made orthogonal by Löwdin's method, and our own script averages over energy, so counts and shares are approximate.", "A shell's centre is the mean energy of the middle 80% of its filled states, over all its element's atoms, and its marks are the means around their 10% and 90% points. Its count includes its share of the bonds, so a formally empty shell has one too.", "Energies are from the Fermi level, and states are counted down to −12 eV, or −17 for Sb 5s and Sb 5p. A shell may have gaps between its marks, so its centre is a mean and needn't be a level. Weight in a distant band can pull a mark far out, and the centre too.", "Densities of states are of both spins, and are converged to about 5%, except beside narrow peaks and in dips. Those at the Fermi level are averaged over about 0.1 eV, so beside a steep edge they take in its tail.", "The rest of the states lies in shells that aren't named, such as most elements' outer s, or in no orbital, as between the atoms. Most metals' empty p shells aren't projected on, so their neighbours' counts and shares take in part of that weight.", "The empty d shell of Sr is projected on for the shares, and not for the counts.", "The d shell of Sr is wide enough to take in part of the neighbours' states, so its weight at the Fermi level can be too high.", "These states are calculated without spin–orbit coupling, which would split Sb 5p."], "structure": {"cell": {"a": 4.488, "c": 10.702}, "sites": [["Sr", "2g", 0, 0.5, 0.2453], ["Cu", "1a", 0, 0, 0], ["Cu", "1b", 0.5, 0.5, 0], ["Cu", "2g", 0, 0.5, 0.6274], ["Ag", "1c", 0.5, 0.5, 0.5], ["Sb", "1d", 0, 0, 0.5], ["Sb", "2g", 0, 0.5, 0.8668]], "relaxed_in": "r²SCAN", "starting_structure": "a calculated one from the Alexandria database"}, "values": {"filled_shells": {"Cu 3d": {"electrons_per_atom": 9.8, "centre_eV": -3.16, "lower_mark_eV": -4.1, "upper_mark_eV": -2.2}, "Ag 4d": {"electrons_per_atom": 9.9, "centre_eV": -5.25, "lower_mark_eV": -5.8, "upper_mark_eV": -3.6}, "Sb 5s": {"electrons_per_atom": 1.7, "centre_eV": -9.9, "lower_mark_eV": -10.8, "upper_mark_eV": -5.1}, "Sb 5p": {"electrons_per_atom": 4.4, "centre_eV": -3.18, "lower_mark_eV": -5.5, "upper_mark_eV": -0.8}}, "states_at_the_fermi_level_per_eV_per_atom": 0.26, "mean_states_per_eV_per_atom_in_ranges_from_the_fermi_level": {"−1.5 to 0 eV": 0.38, "−0.3 to 0 eV": 0.25, "0 to 0.3 eV": 0.33, "0 to 1.5 eV": 0.25}, "shares_at_the_fermi_level_percent": {"Sb 5p": 45, "Sr 4d": 18, "Cu 3d": 17, "Sb 5s": 2, "Ag 4d": 1, "the rest": 17}, "states_at_the_fermi_level_per_eV_per_atom_of_its_element": {"Sr 4d": 0.23, "Cu 3d": 0.11, "Ag 4d": 0.038, "Sb 5s": 0.016, "Sb 5p": 0.39}}, "ground_state": {"method": "r²SCAN", "program": "our DFT code", "energy_above_hull_meV_per_atom": 48, "magnetic_order": "none"}, "notes_on_the_results": {"notes": ["Within 1.5 eV of the Fermi level the density of states, per eV and atom and averaged over about 0.1 eV, is highest (0.61) at the lower end of that range. Within 1.5 eV of the Fermi level it is lowest (0.15) at +1.15 eV."]}, "run_times": {"this_property": ["Our DFT code, r²SCAN single point with density of states, 2 runs (10 atoms, 256 k-points, 1,350-point k-mesh for the density of states): 42 to 44 s each on 16 vCPUs (AMD EPYC).", "Of these, the runs added for the analysis of the shells (methods run: r²SCAN) used 12 vCPU-minutes.", "Of these, the runs added for the analysis of the Fermi level (methods run: r²SCAN) used 11 vCPU-minutes.", "A calculation may also rest on runs that weren't added for it."]}}